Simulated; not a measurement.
{"subject": "Segregation of Cl in place of Al to the coincidence interface of Al-terminated θ-CuAl2(001) with N-terminated WC-type TaN(0001)", "series": ["Guests in place of Al at the coincidence interface of Al-terminated θ-CuAl2(001) with N-terminated WC-type TaN(0001), in which the guest changes", "Cl in place of Al at the interfaces of CuAl2 (θ phase), in which the other material or the faces that meet changes"], "method": "Plane-wave PAW r²SCAN, at a cutoff of 510 eV, with no spin–orbit coupling, zero-point energy or entropy. The periodic cell has 210 sites and one guest for every 1.08 nm² of the interface, 8.5 Å from its images. Its size is fixed, and its second interface, whose atoms are held, is 13.8 Å away across the CuAl2. The learned potential PET-MAD proposed forms at the interface from 90 starts. r²SCAN relaxed 7 of those forms, mostly the likeliest to be lowest. The perfect crystal, in a cell of 96 sites, was searched likewise. Throughout, the perfect crystal included, the guest replaces one Al atom. It may prefer another sort of site, which isn't compared here. A guest beside a vacancy wasn't tried, and a large one may lie lower there. Nor was it tried on the sites of the TaN or inside that, where it may lie lower. Relaxations ran to 0.015 eV/Å, looser than the program's default, on 4 k-points with a Gaussian smearing of 0.25 eV. Each energy is a single point on 24 k-points, at a smearing of 0.15 eV, with a search for lower electronic states, extrapolated to no smearing. In those the program solves a few k-points and interpolates to the rest, which isn't its default, and the search's trials take a coarser mesh. The other cells' meshes are about as dense. The other methods are such single points on r²SCAN's lowest structures, scaled to their own volume of CuAl2: PBEsol (480 eV, lengths × 1.0011) and RPBE (480 eV, lengths × 1.0199). Neighbours are an element's atoms up to 1.25 times as far as its nearest. A Bader charge is left out where the program warned that the basins are ill-defined. A segregation energy is a form's energy less that of the guest's lowest form in the perfect crystal, so a negative one means that the interface binds it. Whether the guest would dissolve or precipitate isn't tested.", "known_errors": "In our tests on 6 cases at interfaces, twice the area moved the lowest segregation energy by 0.04 eV on average (8% of the mean size, and at most 0.11 eV), and the change in the work of separation by 0.07 eV on average (8% of the mean size, and at most 0.18 eV). Harder searches on other potentials found a form over 0.05 eV lower, in the bulk or at the interface, in none of 20 random cases, and on the faces in 4 of 20. None of those tests had a compound wire or SiO2. ", "lab_check": "Too few measurements could be compared to pass or fail our segregation energies at interfaces. Against the only one, a loosely measured enthalpy at Al's interface with Al₂O₃, r²SCAN bound the guest too weakly, by 57% of the measured size.", "clean_interface": {"method": "r²SCAN", "surface_cells_of_wire_and_partner": [3, 15], "angle_between_their_shortest_lattice_vectors_deg": 15.0, "wire_strain_percent": 0, "partner_principal_strains_percent": [0.1, -3.7], "wire_thickness_A": 13.8, "partner_thickness_A": 9.8, "wire_atoms_in_a_full_layer": 18, "wire_atoms_added_at_the_interface": 15, "wires_outer_layers": [{"atoms": 14, "spacing_from_the_partners_first_layer_A": 1.09}], "pairs_across_the_interface": {"Al-N": {"shortest_A": 1.87, "within_2.3_A": {"pairs_per_nm2": 38.9, "mean_A": 1.99}}, "Al-Ta": {"shortest_A": 2.94, "within_3.49_A": {"pairs_per_nm2": 38.9, "mean_A": 3.05}}, "Cu-N": {"shortest_A": 3.08}}, "work_of_separation_J_m2": 5.45, "parted_face": "The faces keep the interface's own arrangement or number of atoms, so they aren't both perfect.", "work_of_parting_one_layer_within_the_wire_J_m2": 2.54, "found_by": "learned potentials' searches over translations and the number of the wire's formula units, with the lowest forms relaxed in r²SCAN. The orientation and termination were chosen, and the interface was kept sharp.", "antisites": "The clean interface already has Cu on or near sites of the crystal's Al (2.6 to 3.2 Å from the plane) and Al on a site of the crystal's Cu (3.6 Å from the plane). Sites here are named by their atoms in the clean cell. So a guest or vacancy in such an atom's place is really on the other sublattice, and its binding includes that antisite's removal, while the other element in its place restores the crystal's order."}, "doubts": ["Some of these results are doubtful; see the notes after them."], "in_the_perfect_crystal": [{"form": "in place of Al", "r²SCAN": {"site_without_the_guest": {"neighbours": "4 Cu at a mean 2.56 Å and 11 Al at a mean 3.04 Å", "Voronoi_volume_A3": 15.6}, "guest_off_that_site_A": 1.29, "guest_to_neighbours_A": {"Al": [2.39, 2.39, 2.43, 2.99], "Cu": [2.83, 2.83, 3.42, 3.42, 3.48, 3.48]}, "guest_Voronoi_volume_A3": 18.1, "largest_move_of_the_host_A": 0.47}}], "at_the_interface": [{"form": "in place of Al, 1.9 Å from the plane", "such_places_per_nm2": 0.93, "r²SCAN": {"site_without_the_guest": {"neighbours": "3 N at a mean 2.00 Å and 9 Al at a mean 2.90 Å", "Voronoi_volume_A3": 12.6}, "guest_off_that_site_A": 1.43, "guest_to_neighbours_A": {"Al": [2.31, 2.64, 2.79, 2.87], "N": [2.92, 2.94, 3.46, 3.5]}, "guest_Voronoi_volume_A3": 18.8, "largest_move_of_the_host_A": 0.94, "segregation_energy_eV": -1.57}}, {"form": "in place of Al, 1.9 Å from the plane (the roomiest site)", "such_places_per_nm2": 0.93, "r²SCAN": {"site_without_the_guest": {"neighbours": "7 Al at a mean 2.85 Å and 4 Cu at a mean 2.81 Å", "Voronoi_volume_A3": 17.9}, "guest_off_that_site_A": 0.96, "guest_to_neighbours_A": {"Al": [2.3, 2.34], "Cu": [2.87, 3.06, 3.14, 3.15], "N": [2.95, 2.98, 3.14]}, "guest_Voronoi_volume_A3": 19.4, "largest_move_of_the_host_A": 0.19, "guest_Bader_charge_e": -0.93, "segregation_energy_eV": -1.46}}, {"form": "in place of Al, 2.2 Å from the plane", "such_places_per_nm2": 0.93, "r²SCAN": {"site_without_the_guest": {"neighbours": "2 Cu at a mean 2.60 Å and 11 Al at a mean 2.98 Å", "Voronoi_volume_A3": 16.8}, "guest_off_that_site_A": 0.77, "guest_to_neighbours_A": {"Al": [2.35, 2.38, 2.47, 2.94], "Cu": [2.97, 3.01], "N": [3.09, 3.11, 3.12]}, "guest_Voronoi_volume_A3": 18.1, "largest_move_of_the_host_A": 0.34, "segregation_energy_eV": -0.98}}, {"form": "in place of Al, 1.7 Å from the plane", "such_places_per_nm2": 0.93, "r²SCAN": {"site_without_the_guest": {"neighbours": "3 N at a mean 1.98 Å and 1 Cu at a mean 2.48 Å", "Voronoi_volume_A3": 11.9}, "guest_off_that_site_A": 1.21, "guest_to_neighbours_A": {"Al": [2.21, 2.72], "N": [2.83, 2.89, 3.1], "Cu": [2.87]}, "guest_Voronoi_volume_A3": 18.1, "largest_move_of_the_host_A": 0.93, "segregation_energy_eV": -0.74}}, {"form": "off its site, 1.6 Å from the plane, with one Al site left empty 1.7 Å away", "such_places_per_nm2": 0.93, "r²SCAN": {"site_without_the_guest": {"neighbours": "3 N at a mean 1.94 Å and 7 Al at a mean 2.85 Å", "Voronoi_volume_A3": 12.2}, "guest_off_that_site_A": 1.66, "guest_to_neighbours_A": {"Cu": [2.28], "Al": [2.31, 2.38], "N": [2.64, 2.84, 3.12]}, "guest_Voronoi_volume_A3": 16.8, "largest_move_of_the_host_A": 0.48, "guest_Bader_charge_e": -0.89, "segregation_energy_eV": -0.62}}, {"form": "in place of Al, 1.7 Å from the plane", "such_places_per_nm2": 0.93, "r²SCAN": {"site_without_the_guest": {"neighbours": "3 N at a mean 2.01 Å and 2 Cu at a mean 2.71 Å", "Voronoi_volume_A3": 12.3}, "guest_off_that_site_A": 1.49, "guest_to_neighbours_A": {"Cu": [2.35, 2.56], "Al": [2.36, 2.42, 2.92], "N": [2.8, 2.82, 3.14]}, "guest_Voronoi_volume_A3": 16.1, "largest_move_of_the_host_A": 1.12, "guest_Bader_charge_e": -0.88, "segregation_energy_eV": -0.53}}, {"form": "in place of Al, 1.8 Å from the plane (the tightest site)", "such_places_per_nm2": 0.93, "r²SCAN": {"site_without_the_guest": {"neighbours": "3 N at a mean 1.99 Å and 3 Cu at a mean 2.50 Å", "Voronoi_volume_A3": 10.6}, "guest_off_that_site_A": 1.38, "guest_to_neighbours_A": {"Cu": [2.28, 2.32], "Al": [2.66, 2.79, 3.18, 3.19, 3.22, 3.24], "N": [2.86, 2.96, 3.31, 3.53]}, "guest_Voronoi_volume_A3": 16.5, "largest_move_of_the_host_A": 2.09, "guest_Bader_charge_e": -0.74, "segregation_energy_eV": 0.48}}], "lowest_form": {"segregation_energy_eV": {"r²SCAN": -1.57, "PBEsol": -1.49, "RPBE": -1.67}, "agreement": "The methods agree on the sign. In r²SCAN, PBEsol and RPBE the interface binds the guest. They span 0.18 eV, or 11% of the largest."}, "cohesion": {"method": "The cell is parted between its two materials by 13 Å of vacuum, with a dipole correction, and relaxed. The change in the work of separation is the guest's energy on the faces less that in its lowest form at the interface (Rice and Wang's measure), so a positive one strengthens it and a negative one embrittles it. This is ideal brittle parting, with no plasticity, and it matters only as far as the guest gathers there. r²SCAN relaxed 9 of the potential's forms on the faces. The two materials stay joined at the cell's second interface.", "lab_check": "This sort missed its lab check, of the sign of a guest's effect on adhesion. With the guest in the lowest form that counted on either face, r²SCAN (in some cases r²SCAN+rVV10) had the right sign in 12 of 13 cases where it lowers a measured adhesion, and in 6 of 11 where it raises one (3 of 11 before we found values on oxides' faces unsound, and stopped counting them). With the guest kept on the wire's face those were 9 of 13 and 9 of 11. Most of the measurements are loose, and a bare face can be far more reactive than a real one.", "doubts": ["Some of these results are doubtful; see the notes after them."], "with_the_guest_on_the_face_of_the_wire": {"form": "1.4 Å beyond the outermost plane of the face of CuAl2, with one Al site left empty 2.8 Å away", "r²SCAN": {"site_without_the_guest": {"neighbours": "1 Cu at a mean 2.70 Å and 7 Al at a mean 2.88 Å"}, "guest_off_that_site_A": 2.75, "guest_to_neighbours_A": {"Al": [2.31, 2.36]}, "largest_move_of_the_host_A": 1.12, "change_in_work_function_eV": -0.08, "segregation_energy_eV": -3.81}, "change_in_work_of_separation_eV_per_guest": {"r²SCAN": -2.25, "PBEsol": -1.97, "RPBE": -1.95}, "at_this_coverage": {"r²SCAN": {"J_m2": -0.33, "percent_of_the_clean_work": -6.1}}, "agreement": "The methods agree on the sign. In r²SCAN, PBEsol and RPBE it lowers the work of this parting, which may not be the easiest. They span 0.30 eV, or 13% of the largest."}, "with_the_guest_on_the_face_of_the_other_material": "No form there counted, so there's no value, though that parting may be the easier one.", "notes_on_the_results": {"doubts": ["A form on the faces that relaxed about 0.3 eV lower isn't counted, since in it the host slid or rebuilt.", "A form that counts on the faces moves three or more of the host's atoms by over 0.6 Å in this narrow cell, so its energy may depend on the coverage. ", "The clean CuAl2 parts more easily within itself, so this isn't where the joint would break, and its own atoms may also gain by staying on the other face.", "So its faces are metastable, and the value of a guest that disturbs them is unsure by up to about 1.4 eV."]}}, "structure": {"about": "The lowest form at the interface, relaxed in r²SCAN, in Å, from the guest outwards. The interface is normal to z.", "cell": [[6.001, 6.001, 0.0], [-12.001, 6.001, 0.0], [1.585, -1.301, 23.64]], "atoms": "Cl 0.00 0.00 0.00; Al 0.56 1.49 -1.67; Al 1.85 1.25 1.40; Al -1.07 2.16 1.41; Al 1.33 -2.35 -0.98; N -1.44 0.59 2.46; N 1.53 -0.28 2.49; Al -2.22 -1.49 -1.63; Al -2.51 1.72 -0.96; Al 2.58 -1.44 1.34; Al 3.14 0.51 -0.88; Al -3.01 0.22 1.43; N -0.57 -2.34 2.48; N 0.65 2.47 2.39; Cu -0.37 3.57 -0.64; Al -1.47 0.53 -3.31; Al 0.58 -3.37 1.36; Al 1.69 -0.67 -3.20; Cu 2.29 2.85 -0.58; Al -2.11 -2.72 1.38; Cu -1.01 -3.59 -0.69; Ta 0.24 0.89 3.84; Al -0.24 -2.65 -3.13; Cu -4.24 -0.53 -0.60; Ta -1.73 -1.08 3.84; N -3.32 -1.51 2.40; Ta 1.04 -1.87 3.84; Cu 3.63 -1.65 -1.94; Cu 0.68 1.36 -4.22; N 2.29 -3.12 2.35; N 3.47 1.69 2.44; N -2.11 3.35 2.49; Al 2.80 2.31 -3.08; Al -0.34 3.47 -3.25; Al 4.67 0.52 1.35; Ta 3.06 0.10 3.90; Ta -2.58 1.74 3.87; N 4.24 -1.10 2.40; N -4.20 1.27 2.49; Cu -2.26 -1.62 -4.23; Cu 0.83 -4.69 -1.98; Cu 3.17 -3.99 -1.12; Cu -2.27 4.27 -1.99; Al -1.71 4.84 1.37; Al -3.32 2.42 -3.37; Ta 2.26 2.90 3.89; Ta -0.54 3.71 3.91; Al -4.35 -0.74 -3.18; Al -4.93 -1.93 1.33; N -1.36 0.52 5.31; N 1.44 -0.29 5.31; Al -0.24 -0.60 -5.53; Ta -0.94 -3.89 3.90; Al 2.66 -3.58 -3.39; Al 4.69 0.40 -3.16; Al -5.24 1.29 -1.74; Al 3.56 -4.37 1.28; N -0.55 -2.28 5.31; Al 5.74 -0.67 -0.81; Cu -4.47 3.54 -1.34; Al -5.68 0.88 1.32; N 0.65 2.50 5.32; Cu 3.66 -1.59 -4.43; Ta -4.55 -0.30 3.91; Ta 3.85 -2.70 3.88; Al 5.52 -2.27 1.47; Cu 5.28 -3.14 -0.66; Al -1.34 2.35 -5.58; Al 2.60 0.34 -5.64; Ta 1.86 -4.68 3.89; Al 1.68 -2.55 -5.63; Cu 0.68 -4.63 -4.42; N -3.34 -1.49 5.32; Al -3.28 0.39 -5.55; N 2.25 -3.09 5.32; N 3.45 1.72 5.33; Al 1.63 3.44 -5.37; N -6.12 -0.71 2.46; N -2.15 3.32 5.34; Cu -2.34 4.41 -4.44; N 6.27 0.94 2.40; Ta -3.35 4.50 3.88; Ta 0.25 0.91 6.76; N 5.07 -3.92 2.43; N -4.16 1.31 5.34; N 4.25 -1.10 5.33; Al 5.63 -2.61 -3.18; Cu -5.36 1.33 -4.30; Cu 0.65 1.51 -6.83; Ta -5.34 2.51 3.88; Ta 5.85 -0.68 3.92; Ta -1.75 -1.09 6.77; N 3.08 -5.89 2.44; Ta 1.05 -1.89 6.76; Cu -7.09 0.15 -0.61; Cu -2.26 -1.53 -6.71; Ta 3.05 0.11 6.76; Al 4.58 2.28 -5.39; Ta -2.55 1.71 6.78; Al 7.43 -0.35 1.50; N 7.00 -1.84 2.53; Ta 2.25 2.91 6.76; Ta -0.55 3.71 6.79; Al -4.44 3.42 -5.50; Ta -0.95 -3.89 6.78; Al -0.18 -2.52 -7.54; Al 5.74 -0.72 -5.48; Cu 3.74 -1.75 -6.84; Al -7.48 0.43 -3.11; Ta -4.55 -0.29 6.79; N -6.15 -0.69 5.35; Al -1.27 0.36 -8.08; Ta 3.86 -2.70 6.78; Cu 0.75 -4.68 -6.78; N 6.26 0.92 5.33; N 1.44 -0.29 8.18; N 5.05 -3.89 5.34; Al 7.62 -0.72 -3.28; N -1.35 0.51 8.20; Ta -7.34 0.50 3.91; Al -6.29 -0.67 -5.44; Al 2.74 -5.57 -5.58; Al 2.91 2.36 -7.52; Al 8.42 -0.18 -0.76; Ta 1.86 -4.70 6.78; Cu -2.30 4.47 -6.83; N 3.05 -5.89 5.34; N -0.55 -2.29 8.21; N 0.65 2.51 8.19; Al -3.28 2.36 -7.61; Al -0.01 3.83 -7.79; Cu -5.33 1.21 -6.80; Ta -3.35 4.51 6.80; Al 4.66 0.37 -7.64; N -3.34 -1.48 8.20; Ta 5.86 -0.69 6.79; Ta -5.35 2.51 6.80; Al 1.44 0.45 -8.90; N 7.05 -1.89 5.33; N 3.45 1.72 8.18; N 2.25 -3.09 8.20; N -2.16 3.32 8.23; N 4.25 -1.09 8.20; N -4.15 1.32 8.23; Al 2.57 -3.44 -8.30; Al -3.89 -0.47 -8.52; Al -7.36 2.29 -5.50; Cu -1.86 -1.95 -9.24; Ta 0.27 0.91 9.66; Cu 0.81 -1.85 -9.61; Cu 3.30 -1.19 -9.23; Ta -1.73 -1.11 9.69; Ta 1.09 -1.90 9.66; Cu -0.44 2.19 -9.71; Ta -7.34 0.51 6.81; Ta 3.03 0.12 9.60; Ta -2.55 1.72 9.69; Cu 1.81 3.12 -9.55; Cu 0.45 -4.40 -9.21; Cu -2.82 1.57 -9.72; N -6.15 -0.68 8.23; Ta 2.24 2.91 9.62; N 6.24 0.93 8.20; Ta -0.54 3.73 9.70; N 5.05 -3.88 8.23; Cu -2.13 4.29 -9.27; Al -6.13 3.41 -7.72; Ta -0.99 -3.87 9.71; N 3.06 -5.90 8.24; Ta -4.56 -0.31 9.70; Al 3.94 1.54 -9.87; Ta 3.82 -2.68 9.69; Al -4.07 5.67 -8.25; Al -7.46 0.54 -7.92; Ta 1.85 -4.71 9.65; Cu -5.58 1.31 -9.33; N 7.05 -1.89 8.24; N 1.47 -0.29 11.03; Cu -4.52 3.48 -9.58; N -1.33 0.50 11.10; Ta 5.82 -0.64 9.67; N -0.47 -2.26 11.09; N 0.68 2.51 11.05; Al 5.73 -0.82 -9.80; N 3.36 1.71 11.01; Al 1.45 1.43 -11.48; N -3.34 -1.54 11.09; Al -1.63 0.61 -11.56; N -2.09 3.28 11.04; N 2.24 -3.17 11.07; Al -1.00 -2.23 -11.58; N 4.18 -1.03 11.03; N -4.12 1.26 11.07; Al 1.83 -3.05 -11.52; Ta 4.67 -5.50 9.74; Al 0.67 4.18 -11.44; Al 3.75 -0.78 -11.60; Ta 6.66 -3.49 9.71; Al -2.47 3.49 -11.55; Al -4.58 1.33 -11.55; N -6.13 -0.68 11.04; N 6.24 0.97 10.99; Cu -4.02 5.52 -10.80; N 3.07 -5.84 11.05; Cu 5.85 0.99 -11.43; N 5.07 -3.86 11.26; Al -7.53 0.27 -10.75; Ta 8.66 -1.50 9.76; N 6.94 -1.86 11.01; Al -6.89 2.88 -11.14"}, "notes_on_the_results": {"doubts": ["A form that counts at the interface moves three or more of the host's atoms by over 0.6 Å in this narrow cell, so its energy may depend on the coverage. "]}, "run_times": ["relaxations with the learned potential PET-MAD, which propose the guest's sites, 3 runs (96 to 210 atoms): 79 to 910 s each on 16 vCPUs (AMD EPYC, Intel Xeon).", "r²SCAN relaxation, 9 runs (96 atoms): 94 to 552 s each on 8 vCPUs (AMD EPYC, Intel Xeon).", "r²SCAN single point, with a search for lower electronic states, in the DFT code, 2 runs (96 atoms): 359 to 745 s each on 8 vCPUs (AMD EPYC, Intel Xeon).", "PBEsol stresses of the perfect crystal, for its lattice, in the DFT code (6 atoms): 51 s on 16 vCPUs (AMD EPYC).", "PBEsol single point, with a search for lower electronic states, in the DFT code, 2 runs (96 atoms): 172 to 186 s each on 8 vCPUs (AMD EPYC, Intel Xeon).", "RPBE stresses of the perfect crystal, for its lattice, in the DFT code (6 atoms): 49 s on 16 vCPUs (AMD EPYC).", "RPBE single point, with a search for lower electronic states, in the DFT code, 2 runs (96 atoms): 235 to 327 s each on 8 vCPUs (AMD EPYC, Intel Xeon).", "r²SCAN relaxation, 11 runs (210 atoms): 14 to 52 s each on one H100.", "r²SCAN relaxation, 19 runs (210 atoms): 268 to 4,147 s each on 16 vCPUs (AMD EPYC, Intel Xeon).", "r²SCAN single point, with a search for lower electronic states, in the DFT code, 6 runs (210 atoms): 59 to 166 s each on one H100.", "r²SCAN single point, with a search for lower electronic states, in the DFT code, in which at least one calculation stopped for want of memory: 152 s on 16 vCPUs (Intel Xeon).", "r²SCAN single point, with a search for lower electronic states, in the DFT code (210 atoms): 680 s on 32 vCPUs (AMD EPYC).", "r²SCAN single point, with a search for lower electronic states, in the DFT code, 6 runs (210 atoms): 1,265 to 4,207 s each on 16 vCPUs (Intel Xeon).", "PBEsol single point, with a search for lower electronic states, in the DFT code (210 atoms): 912 s on 16 vCPUs (AMD EPYC 9755).", "PBEsol single point, with a search for lower electronic states, in the DFT code, 5 runs (210 atoms): 38 to 67 s each on one H100.", "RPBE single point, with a search for lower electronic states, in the DFT code (210 atoms): 856 s on 16 vCPUs (Intel Xeon 6975P-C).", "RPBE single point, with a search for lower electronic states, in the DFT code, 5 runs (210 atoms): 44 to 84 s each on one H100."]}